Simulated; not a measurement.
{"subject": "A step of wet etching: the Si–O bond of Si(CH₃)₃–OSi(OH)₃, attacked in water by H₃PO₄ with H₃O⁺, with 3 further water molecules", "context": "The cluster is a free molecule that stands for one site of a silylated oxide or low-k film, with no lattice to hold it. The etchant is met in hot phosphoric acid. Clusters and etchants are crossed systematically, so this needn't be a workable etch, and one step's rate isn't a film's etch rate.", "cluster_smiles": "C[Si:1](C)(C)[O:2][Si](O)(O)O", "etchant_smiles": "[OH:3]P(O)(O)=O.[OH3+]", "numbered_atoms": "1 is the centre, 2 leaves it, and 3 or an atom like it attacks. Protons on N, O, S and halogens are free to move, so the names are of the starting forms.", "total_charge": 1, "method": {"search": "A learned potential (OrbMol-v2), with a correction for the solvent that we fitted to DFT, searched at random for the complexes, intermediates and saddles, with protons passing directly or by way of the other molecules. It kept only paths on which the named etchant breaks the named bond, though a water may bind the centre too, and which leave the cluster's other bonds whole. So an attack by another of the molecules, on another bond or on a capping group may be faster. Most of that search ran on a quicker network that we taught to copy the potential, which then refined the lowest. All structures are closed shells, so no path by way of radicals, or of the solid's own electrons and holes, was searched.", "structures_and_vibrations": "B3LYP-D4 in PySCF, in a C-PCM continuum of water with SMD's radii (but at least 2 Å for metals), then converged the lowest candidates, followed each saddle downhill to both its ends by relaxations in short steps, and gave the vibrations, by differences of its forces. Its basis is def2-SVP on H to F, and def2-TZVP on heavier atoms without the main groups' f functions, with diffuse functions on N, chalcogens and halogens. Every structure, vibration and energy here is from DFT or beyond. ", "energies": "Final energies are single points by PySCF, in the def2-TZVPD basis with density fitting, in SMD's continuum of water at 25 °C, with SMD18's radii for Br and I and at least 2 Å for each metal. Elements past Kr have def2's scalar-relativistic core potentials, and there is no other relativity, no spin–orbit coupling and no counterpoise correction. The second continuum is C-PCM, with 1.2 times the van der Waals radii (1.32 Å for H, and at least 2.4 Å for metals) and no surface tensions. The values in a vacuum are on the same structures. There most ions with two or more negative charges don't bind their last electrons, which only the basis holds in. CCSD(T) is a composite estimate of its basis limit in a vacuum, with ωB97M-V's solvation energy added: Hartree–Fock in quadruple zeta, MP2's correlation extrapolated from triple and quadruple zeta (both by PySCF), and Psi4's DLPNO-CCSD(T) less its local MP2 in triple zeta, with its normal cut-offs, but for a tight one on pairs and looser ones on triples. The bases are jun-cc-pV(n+d)Z for H, B to F and Al to Cl, cc-pwCVnZ for the d block, and aug-cc-pwCVnZ less its highest diffuse shell for the heavier p block, with core potentials from Cu on. The d block's outer cores and the heavier p block's d shells are correlated, and other cores are frozen. On 14 small reactions of ours, the local approximation was 0.014 eV (0.6% of their mean size) from canonical CCSD(T) on average, and at most 0.04 eV (3%), and bound every complex a little too weakly.", "charges_and_bond_orders": "Charges, Wiberg's bond orders (both in intrinsic atomic orbitals) and frontier levels are ωB97M-V's in SMD. Atoms are numbered by their lines in that point's own structure, and angles are in degrees.", "free_energies": "A free energy adds to each method's energy the zero-point and thermal terms of a rigid rotor and harmonic oscillator, with Grimme's free-rotor entropy for soft modes, at 1 mol/L. Each state is the lowest arrangement that was found for it, with no symmetry number or entropy of conformers, so values are for one bond. Changes of conformer and of hydrogen bonds, the moves of protons away from an intermediate's centre or within the reactants' and products' complexes, and a metal's uptake of water are all taken to be fast.", "barriers_and_rates": "The barrier is the largest rise in free energy along the path, from the separate reactants, their complex, or any intermediate that is reached before that rise's top. B3LYP-D4, with estimated thermal terms, judges which minima off the path are so reached. But where such a minimum seemed deep enough to raise the barrier, and its way in lay within about 30 kJ/mol of that top, ωB97M-V at 25 °C settles it for all methods. Every method's barrier is along the path that is lowest by ωB97M-V, which needn't be its own lowest. Rates are Eyring's, with no tunnelling or recrossing. The continuum is that of pure water at 25 °C at every temperature, which is a rough stand-in for a hot or concentrated bath, and its own entropy is counted in the energy. Bringing molecules together costs a gas's entropy here, so a barrier from the separate reactants probably grows too fast with temperature, by roughly 15 kJ/mol in 100 K, and these rates give no reliable activation energy."}, "known_errors": "These calculations missed their check against measurements, in every method. On 31 measured rates of molecules in water, ωB97M-V's barriers are 13 kJ/mol (17%) off on average, which is over a hundredfold in rate. It orders 49 of 53 clearly different pairs of molecules' rates rightly, but its differences are about as far off as the measured ones are large. Against 19 etch rates of Si, Ge and their compounds, each taken as one site's barrier, it's 27 kJ/mol (30%) off, and orders only 16 of 21 clear pairs rightly, so it doesn't predict selectivities. Its 22 activation energies are 30 kJ/mol (51%) too low on average. No molecule tested an oxidation, fluoride's attack on Si, or any bond of Si or Ge but Si–O, and nothing tested HfO₂, ZrO₂, a low-k film or any III–V compound but AlN. For Si–O bonds, ωB97M-V's barriers are 13 kJ/mol (19%) too high on average for four methylsiloxanes with H₃O⁺ and OH⁻, but 30 (30%) too low against six etch rates of silica. In our own tests, three new searches in place of the one, with an earlier and less thorough way of following them up, moved 102 barriers by 4 kJ/mol (6%) on average, 13 of them by over 10, and by at most 26. Converging and vibrating the structures again in a triple-zeta basis on every atom moved 21 smaller cases' barriers by 1.2 kJ/mol (1.4%) on average, and by at most 4. The forces leave out the grid's response. Adding it, on a finer grid, moved 34 structures' free energies by 0.3 kJ/mol on average (0.4% of a typical barrier), and by at most 3.", "separate_reactants": {"about": "The zero of every level is the cluster alone at 1 mol/L, and the etchant together with its waters at 1 mol/L, each in the continuum. That leaves out the coming together of H₃PO₄ and H₃O⁺ from a dilute bath, whose free energy is +10 kJ/mol by ωB97M-V at 1 mol/L, from three waters round each. The etchant's waters are arranged as in a further search, for forms with fewer hydrogen bonds, whose softer vibrations lower the free energy. ", "cluster": {"centre": "Si2", "centre's_charge": 1.6, "centre's_neighbours": [{"atoms": "Si2–O5", "group": "O(Si), which leaves", "length_ang": 1.676, "bond_order": 0.69, "charge": -1.01, "hydrogen_bonds_accepted": 0}, {"atoms": "Si2–C1", "group": "CH₃", "length_ang": 1.861, "bond_order": 0.84, "charge": -0.91, "angle_from_the_leaving_atom": 106}, {"atoms": "Si2–C3", "group": "CH₃", "length_ang": 1.864, "bond_order": 0.83, "charge": -0.92, "angle_from_the_leaving_atom": 108}, {"atoms": "Si2–C4", "group": "CH₃", "length_ang": 1.864, "bond_order": 0.83, "charge": -0.92, "angle_from_the_leaving_atom": 108}], "highest_filled_eV": -10.325, "lowest_empty_eV": 0.655, "imaginary_modes_counted_as_real_per_cm": ["32i"]}, "etchant_with_its_waters": {"molecules": "H₄PO₄⁺ + 4 H₂O", "highest_filled_eV": -12.009, "imaginary_modes_counted_as_real_per_cm": ["22i"]}}, "mechanism": "direct: no adduct of the new group was found to lie on the path", "lowest_path_found": [{"point": "the reactants' complex", "molecules": "Si₂C₃H₁₂O₄ + H₃PO₄ + H₃O⁺ + 3 H₂O", "free_energy_at_25_C_kJ_per_mol": {"ωB97M-V": 32.7, "PBE0-D3(BJ)": 24.2, "r²SCAN-D4": 25.5, "LC-ωPBE-D3(BJ)": 36.0, "ωB97M-V in C-PCM": 46.5}, "energy_without_thermal_terms_by_ωB97M-V_kJ_per_mol": -70.8, "centre": "Si2", "centre's_charge": 1.58, "centre's_neighbours": [{"atoms": "Si2–O5", "group": "O(Si), which leaves", "length_ang": 1.712, "bond_order": 0.64, "charge": -0.98, "hydrogen_bonds_accepted": 1}, {"atoms": "Si2–C1", "group": "CH₃", "length_ang": 1.859, "bond_order": 0.85, "charge": -0.9, "angle_from_the_leaving_atom": 106}, {"atoms": "Si2–C3", "group": "CH₃", "length_ang": 1.86, "bond_order": 0.85, "charge": -0.91, "angle_from_the_leaving_atom": 107}, {"atoms": "Si2–C4", "group": "CH₃", "length_ang": 1.859, "bond_order": 0.84, "charge": -0.91, "angle_from_the_leaving_atom": 107}]}, {"point": "saddle 1", "what": "Between the two ends of its descents, Si2–O14 forms, Si2–O5 breaks, H31 moves from O10 to O18 and H35 moves from O16 to O5.", "unstable_mode_per_cm": "117i", "that_mode_mostly_changes": ["Si2–O14"], "free_energy_at_25_C_kJ_per_mol": {"ωB97M-V": 106.2, "PBE0-D3(BJ)": 112.4, "r²SCAN-D4": 112.7, "LC-ωPBE-D3(BJ)": 113.9, "ωB97M-V in C-PCM": 119.4}, "energy_without_thermal_terms_by_ωB97M-V_kJ_per_mol": 11.7, "centre": "Si2", "centre's_charge": 1.5, "centre's_neighbours": [{"atoms": "Si2–O5", "group": "OH(Si), which leaves", "length_ang": 1.934, "bond_order": 0.39, "charge": -0.86, "hydrogen_bonds_accepted": 0}, {"atoms": "Si2–C1", "group": "CH₃", "length_ang": 1.867, "bond_order": 0.87, "charge": -0.87, "angle_from_the_leaving_atom": 93}, {"atoms": "Si2–C3", "group": "CH₃", "length_ang": 1.869, "bond_order": 0.87, "charge": -0.87, "angle_from_the_leaving_atom": 93}, {"atoms": "Si2–C4", "group": "CH₃", "length_ang": 1.858, "bond_order": 0.88, "charge": -0.89, "angle_from_the_leaving_atom": 96}, {"atoms": "Si2–O14", "group": "O(P)", "length_ang": 2.279, "bond_order": 0.22, "charge": -1.0, "hydrogen_bonds_accepted": 0, "angle_from_the_leaving_atom": 173}], "other_changing_bonds": [{"atoms": "O5–H35", "length_ang": 1.06, "bond_order": 0.58}, {"atoms": "O10–H31", "length_ang": 1.033, "bond_order": 0.64}, {"atoms": "O16–H35", "length_ang": 1.44, "bond_order": 0.24}, {"atoms": "O18–H31", "length_ang": 1.523, "bond_order": 0.19}]}, {"point": "the products' complex", "molecules": "SiC₃H₁₁PO₄ + SiH₄O₄ + H₃O⁺ + 3 H₂O", "free_energy_at_25_C_kJ_per_mol": {"ωB97M-V": 23.1, "PBE0-D3(BJ)": 11.8, "r²SCAN-D4": 17.1, "LC-ωPBE-D3(BJ)": 20.4, "ωB97M-V in C-PCM": 40.1}, "energy_without_thermal_terms_by_ωB97M-V_kJ_per_mol": -69.0, "centre": "Si2", "centre's_charge": 1.58, "centre's_neighbours": [{"atoms": "Si2–O5", "group": "OH(Si), which leaves", "length_ang": 6.121, "bond_order": 0, "charge": -0.91, "hydrogen_bonds_accepted": 0}, {"atoms": "Si2–C1", "group": "CH₃", "length_ang": 1.858, "bond_order": 0.85, "charge": -0.91}, {"atoms": "Si2–C3", "group": "CH₃", "length_ang": 1.857, "bond_order": 0.85, "charge": -0.9}, {"atoms": "Si2–C4", "group": "CH₃", "length_ang": 1.856, "bond_order": 0.85, "charge": -0.9}, {"atoms": "Si2–O14", "group": "O(P)", "length_ang": 1.707, "bond_order": 0.63, "charge": -0.95, "hydrogen_bonds_accepted": 0}]}], "barrier": {"at_25_C_kJ_per_mol": {"ωB97M-V": 106.2, "PBE0-D3(BJ)": 112.4, "r²SCAN-D4": 112.7, "LC-ωPBE-D3(BJ)": 113.9, "ωB97M-V in C-PCM": 119.4}, "range_over_the_methods_kJ_per_mol": 13.2, "that_range_as_percent_of_ωB97M-V's_barrier": 12, "by_ωB97M-V_it_runs": "from the separate reactants to saddle 1", "its_parts_by_ωB97M-V_kJ_per_mol": {"energy_in_a_vacuum": 2.1, "the_continuum": 9.7, "zero_point_energy": 23.3, "thermal_enthalpy": -7.9, "minus_T_times_entropy": 79.1}, "the_same_rise_by_the_structures'_B3LYP-D4_kJ_per_mol": 109.4}, "rates": [{"celsius": 25, "barrier_by_ωB97M-V_kJ_per_mol": 106.2, "log10_of_the_rate_per_second_with_1_mol_per_L_of_etchant_with_its_parts_together": {"ωB97M-V": -5.8, "PBE0-D3(BJ)": -6.9, "r²SCAN-D4": -7.0, "LC-ωPBE-D3(BJ)": -7.2, "ωB97M-V in C-PCM": -8.1}}, {"celsius": 80, "barrier_by_ωB97M-V_kJ_per_mol": 119.7, "log10_of_the_rate_per_second_with_1_mol_per_L_of_etchant_with_its_parts_together": {"ωB97M-V": -4.8, "PBE0-D3(BJ)": -5.8, "r²SCAN-D4": -5.8, "LC-ωPBE-D3(BJ)": -6.0, "ωB97M-V in C-PCM": -6.8}}, {"celsius": 160, "barrier_by_ωB97M-V_kJ_per_mol": 139.2, "log10_of_the_rate_per_second_with_1_mol_per_L_of_etchant_with_its_parts_together": {"ωB97M-V": -3.8, "PBE0-D3(BJ)": -4.6, "r²SCAN-D4": -4.6, "LC-ωPBE-D3(BJ)": -4.8, "ωB97M-V in C-PCM": -5.4}}], "net_reaction": {"about": "That bond's reaction with the neutral reagent, between separate molecules in the continuum with no explicit water, each at 1 mol/L but for water, which is pure. Against eight measured equilibria, ωB97M-V's net reactions are 28 kJ/mol (109%) too favourable for the four in which HF replaces a borate's OH, and 6 (47%) off on average for the rest.", "smiles": "C[Si](C)(C)O[Si](O)(O)O + O=P(O)(O)O >> C[Si](C)(C)OP(=O)(O)O + O[Si](O)(O)O", "free_energy_at_25_C_kJ_per_mol": {"ωB97M-V": -4.2, "PBE0-D3(BJ)": -4.5, "r²SCAN-D4": -3.4, "LC-ωPBE-D3(BJ)": -5.2, "CCSD(T)": -4.0, "ωB97M-V in C-PCM": -1.3}, "energy_without_thermal_terms_by_ωB97M-V_kJ_per_mol": -4.3}, "starts_in_the_search": 9524, "series": ["Si–OSi(OH)₃, with OH or CH₃ on the centre, in which what changes is the number of CH₃ groups on the centre", "Si(CH₃)₃–OSi(OH)₃ with each etchant"], "structures_ang": {"the separate cluster": ["C 0.528 1.488 2.069", "Si 0.647 0.422 0.548", "C 1.447 1.340 -0.864", "C 1.530 -1.180 0.903", "O -0.928 0.057 0.106", "Si -1.859 -0.747 -0.932", "O -2.754 -1.910 -0.203", "O -0.844 -1.360 -2.069", "O -3.027 0.198 -1.583", "H 0.018 0.955 2.888", "H -0.031 2.415 1.860", "H 1.535 1.771 2.421", "H 0.890 2.262 -1.099", "H 1.481 0.718 -1.773", "H 2.481 1.623 -0.605", "H 1.024 -1.739 1.708", "H 1.561 -1.822 0.007", "H 2.569 -0.990 1.221", "H -2.290 -2.606 0.285", "H -1.220 -1.874 -2.798", "H -2.757 0.979 -2.088"], "the reactants' complex": ["C 2.872 0.735 1.349", "Si 2.671 -0.467 -0.055", "C 3.031 -2.213 0.479", "C 3.667 0.036 -1.542", "O 1.022 -0.397 -0.505", "Si -0.003 -1.442 -1.248", "O -0.484 -2.653 -0.275", "O 0.842 -2.082 -2.491", "O -1.343 -0.633 -1.722", "O 0.031 2.725 2.699", "P -0.844 1.779 1.787", "O -0.187 1.762 0.359", "O -0.686 0.362 2.411", "O -2.226 2.327 1.736", "O -3.618 1.898 -0.362", "O -3.696 -0.667 -0.384", "O -2.150 -1.599 1.646", "O -1.604 2.062 -2.016", "H 3.917 0.722 1.699", "H 2.223 0.468 2.198", "H 2.631 1.764 1.038", "H 2.874 -2.929 -0.343", "H 2.389 -2.508 1.324", "H 4.082 -2.296 0.803", "H 3.514 -0.664 -2.379", "H 3.384 1.046 -1.879", "H 4.742 0.046 -1.296", "H -1.078 -2.413 0.476", "H 0.441 -2.782 -3.027", "H -1.332 0.318 -1.987", "H 0.975 2.490 2.763", "H 0.300 0.930 0.071", "H -1.301 -0.395 2.097", "H -3.108 2.101 0.507", "H -2.942 2.054 -1.098", "H -3.772 0.885 -0.361", "H -4.442 -1.142 -0.784", "H -2.917 -0.794 -0.983", "H -2.557 -2.101 2.370", "H -2.884 -1.309 1.049", "H -0.937 2.320 -1.349", "H -1.497 2.659 -2.774"], "saddle 1": ["C -0.584 0.785 -1.355", "Si 0.785 0.727 -0.087", "C 1.671 -0.782 0.567", "C 1.598 2.359 0.275", "O -0.444 0.785 1.405", "Si -1.702 -0.270 1.707", "O -3.007 0.434 1.039", "O -1.811 -0.558 3.292", "O -1.417 -1.685 0.936", "O 1.150 -0.309 -4.161", "P 2.118 -0.605 -2.974", "O 1.844 -2.065 -2.473", "O 3.570 -0.654 -3.591", "O 2.125 0.433 -1.907", "O -1.789 1.499 5.050", "O 0.193 2.259 3.320", "O -0.575 -2.709 -1.652", "O -1.075 -1.563 -4.132", "H -1.488 1.245 -0.934", "H -0.850 -0.210 -1.735", "H -0.259 1.391 -2.211", "H 1.254 -1.713 0.160", "H 1.585 -0.817 1.663", "H 2.736 -0.743 0.301", "H 0.840 3.152 0.369", "H 2.162 2.312 1.220", "H 2.293 2.637 -0.529", "H -3.870 -0.002 1.107", "H -1.868 0.176 3.956", "H -0.857 -2.338 1.385", "H 0.235 -0.788 -4.163", "H 0.927 -2.289 -2.109", "H 3.681 -1.231 -4.368", "H -2.591 2.043 5.114", "H -0.162 1.426 2.201", "H -1.556 1.275 5.966", "H -0.487 2.127 4.026", "H 0.152 3.198 3.079", "H -0.705 -3.666 -1.562", "H -0.908 -2.313 -0.819", "H -1.838 -0.964 -4.134", "H -1.077 -1.988 -3.242"], "the products' complex": ["C -2.499 -2.089 -1.035", "Si -1.832 -0.478 -0.394", "C -1.895 0.875 -1.664", "C -2.619 0.010 1.215", "O 1.535 2.662 3.640", "Si 1.127 1.582 2.484", "O 2.452 0.872 1.898", "O 0.188 0.455 3.223", "O 0.339 2.312 1.237", "O 0.880 -2.369 -1.657", "P 1.001 -1.688 -0.252", "O 2.294 -0.939 -0.074", "O 0.825 -2.891 0.712", "O -0.175 -0.697 -0.050", "O 2.651 0.804 -1.952", "O 1.301 2.814 -1.265", "O 0.342 -2.285 3.121", "O 1.236 -0.652 -3.655", "H -2.025 -2.373 -1.988", "H -2.337 -2.903 -0.310", "H -3.584 -1.998 -1.207", "H -2.936 1.063 -1.975", "H -1.484 1.813 -1.260", "H -1.314 0.599 -2.560", "H -3.704 0.147 1.074", "H -2.201 0.955 1.592", "H -2.467 -0.768 1.979", "H 1.013 -1.762 -2.445", "H -0.705 0.691 3.519", "H -0.542 2.694 1.374", "H -0.532 -2.609 3.392", "H 0.397 -0.253 -3.943", "H 0.621 -2.652 1.703", "H 2.087 1.645 -1.677", "H 2.008 3.469 3.386", "H 2.595 0.147 -1.175", "H 0.524 2.899 -1.840", "H 0.938 2.645 -0.360", "H 0.284 -1.300 3.174", "H 2.391 0.196 1.174", "H 1.661 -0.986 -4.462", "H 2.158 0.344 -2.697"]}, "run_times": ["search by a learned potential (OrbMol-v2) plus a model of solvation (42 atoms): 1,084 s on 32 vCPUs (Intel Xeon).", "convergence of saddles, with the descents to their ends, by B3LYP-D4 in C-PCM water, in PySCF (42 atoms): 2,643 s on 16 vCPUs (Intel Xeon).", "relaxation of the lowest candidates by B3LYP-D4 in C-PCM water, in PySCF, 2 runs (42 atoms): 1,211 to 1,292 s each on 16 vCPUs (AMD EPYC, Intel Xeon).", "vibrations by B3LYP-D4 in C-PCM water, in PySCF, 6 runs (42 atoms): 1,222 to 1,593 s each on 32 vCPUs (AMD EPYC, Intel Xeon).", "def2-TZVPD single points in PySCF, in four functionals in SMD water, and in ωB97M-V also in C-PCM and a vacuum, 3 runs (42 atoms): 1,089 to 1,463 s each on 16 vCPUs (AMD EPYC).", "search by a learned potential (OrbMol-v2) plus a model of solvation, 4 runs (20 to 21 atoms): 193 to 1,065 s each on 16 vCPUs (AMD EPYC, Intel Xeon).", "relaxation of the lowest candidates by B3LYP-D4 in C-PCM water, in PySCF, 4 runs (20 to 21 atoms): 169 to 338 s each on 8 vCPUs (AMD EPYC, Intel Xeon).", "vibrations by B3LYP-D4 in C-PCM water, in PySCF, 4 runs (20 to 21 atoms): 319 to 511 s each on 16 vCPUs (AMD EPYC, Intel Xeon).", "def2-TZVPD single points in PySCF, in four functionals in SMD water, and in ωB97M-V also in C-PCM and a vacuum, 6 runs (8 to 21 atoms): 118 to 501 s each on 4 vCPUs (AMD EPYC, Intel Xeon).", "search by a learned potential (OrbMol-v2) plus a model of solvation, 2 runs (8 to 9 atoms): 161 to 208 s each on 4 vCPUs (AMD EPYC).", "relaxation of the lowest candidates by B3LYP-D4 in C-PCM water, in PySCF, 2 runs (8 to 9 atoms): 57 to 66 s each on 4 vCPUs (AMD EPYC).", "vibrations by B3LYP-D4 in C-PCM water, in PySCF, 2 runs (8 to 9 atoms): 62 to 79 s each on 4 vCPUs (AMD EPYC)."]}